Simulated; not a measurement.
{"formula": "Cd2Sn2SbAs3", "space_group": "C2", "property": "surface energy and work function", "of": {"face": "(0 0 1)", "terminations": ["half a plane of Sb, with Cd at 0.73 Å beneath it as cut", "half a plane of Sb, with Cd at 0.73 Å beneath it as cut"]}, "method": {"name": "r²SCAN+rVV10 on a slab", "program": "dft", "known_error": "In our r²SCAN tests, work functions were 0.2 eV too low on average and up to 0.7 (37 faces of 16 crystals), and five elements' mean surface energies within 21% of measurement; compounds' are untested."}, "notes": ["The surface stress is rough: in our test on one face of a metal, it went from 0.8 to 1.9 N/m with the mesh and the thickness.", "The cut leaves half of one plane on each side, and a face that ends in a whole plane can have very different values.", "The cut breaks 4.7 Cd–As (2.66 Å), 2.4 Cd–Sb (2.79 Å) and 2.4 Sn–Sb (2.79 Å) bonds per nm², for the two new faces together.", "The slab's two sides end in the same planes, but their atoms may lie differently, so its energy and stress are their means, and any pair of numbers has one for each.", "The slab is bare and stoichiometric. A learned potential (PET-OMat) chose its cut and starting positions, from which r²SCAN+rVV10 relaxed it, with its middle held. A reconstruction may have been missed, and no other thickness was tried.", "The values leave out spin–orbit coupling."], "caution": "Some of these results are doubtful; see the notes after them.", "values": {"mean_surface_energy_J_per_m2": 0.65, "work_function_eV": null, "mean_tensile_surface_stress_averaged_over_directions_N_per_m": 1.5, "outer_atoms_move_out_from_slab_middle_A": [{"Sb": -0.16}, {"Sb": -0.11}]}, "structure": {"cell": {"a": 13.642, "b": 6.202, "c": 6.239, "beta": 116.67}, "sites": [["Cd", "4c", 0.1316, 0, 0.8689], ["Sn", "4c", 0.1278, 0.4765, 0.3875], ["Sb", "2a", 0, 0.7406, 0], ["As", "2b", 0, 0.2362, 0.5], ["As", "4c", 0.2498, 0.7349, 0.7432]], "relaxed_in": "r²SCAN+rVV10", "starting_structure": "a calculated one from the Open Quantum Materials Database", "slab": {"atoms": 48, "thickness_A": 16.7, "surface_cell": {"a": 7.49, "b": 11.54, "gamma": 78.2}}}, "ground_state": {"method": "r²SCAN+rVV10", "program": "dft", "energy_above_hull_meV_per_atom": 11, "magnetic_order": "none"}, "notes_on_the_results": {"notes": ["The crystal has next to no gap, but the slab has one of 0.37 eV, and its Fermi level is taken at the middle of that. So its levels are unreliable, and aren't given as values.", "Relaxing forms new Sb–As bonds of 2.76 Å.", "It moves Sb atoms by up to 1.2 Å, so the values are of a face that has rearranged, and may no longer end as it was cut.", "Another cut of this face gives 0.7 J/m², as the mean of its two sides.", "Another cut of this face, which the learned potential puts about as low or lower, wasn't calculated to the end or failed a check.", "The remaining notes are on the crystal's structure and ground state.", "The ground state's bands, in r²SCAN+rVV10, touch or overlap only slightly, and that functional can close a real gap."]}, "run_times": {"this_property": ["The learned potential PET-OMat, first guess at the structure, which DFT may not use (8 atoms): 11 s on 4 vCPUs (AMD EPYC).", "The learned potential PET-OMat, screening and relaxations of candidate slabs, 3 runs (at most 112 atoms): from 52 s (1 face) to 3.7 min (15 faces) on 16 vCPUs, summing to 5.5 min.", "r²SCAN+rVV10 relaxation in a fixed cell, 7 runs (cell with vacuum): from 1.7 min (24 atoms, 30 k-points, 6 steps) to 7.4 min (48 atoms, 18 k-points, 16 steps) on 16 vCPUs (AMD EPYC), summing to 27 min.", "r²SCAN+rVV10 single point, 14 runs: from 51 s (8 atoms, 864 k-points) to 4.2 min (48 atoms, 45 k-points, cell with vacuum) on 16 vCPUs (AMD EPYC), summing to 30 min.", "r²SCAN+rVV10 single point with band energies, 4 runs (cell with vacuum): from 2.4 min (24 atoms, 56 k-points, bands at 20 k-points) to 6.2 min (48 atoms, 45 k-points, bands at 17 k-points) on 16 vCPUs (AMD EPYC), summing to 17 min.", "Together these used 21 vCPU-hours.", "These runs were for 7 cuts of its faces together."]}}